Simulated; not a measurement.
{"formula": "Sn3(PO4)2", "space_group": "P2_1/c", "property": "refractive index and optical absorption", "method": {"name": "r²SCAN by independent particles, moved to HSE06's gap, without excitons, local fields, phonons or spin–orbit coupling", "program": "dft", "known_error": "In our tests on 54 crystals with direct gaps over 1.2 eV, it missed the refractive index measured below the gap by 3% on average, while Abbe numbers were about a quarter too high, and absorption near the edge was often only half the measured."}, "notes": ["Coordinates of k are in the reciprocal axes of the conventional cell.", "The remaining notes are on the crystal's structure and ground state.", "The gap in r²SCAN is typically 20 to 30% too narrow, by our tests."], "structure": {"cell": {"a": 11.161, "b": 4.864, "c": 16.607, "beta": 93.48}, "sites": [["Sn", "4e", 0.0242, 0.2188, 0.3654], ["Sn", "4e", 0.3021, 0.7535, 0.7849], ["Sn", "4e", 0.3563, 0.1278, 0.5368], ["P", "4e", 0.1493, 0.694, 0.4753], ["P", "4e", 0.4775, 0.2197, 0.8515], ["O", "4e", 0.0529, 0.6722, 0.9178], ["O", "4e", 0.1241, 0.7353, 0.5644], ["O", "4e", 0.1505, 0.1165, 0.9542], ["O", "4e", 0.2751, 0.6872, 0.9623], ["O", "4e", 0.3713, 0.1473, 0.3031], ["O", "4e", 0.4, 0.7053, 0.179], ["O", "4e", 0.4556, 0.5917, 0.3513], ["O", "4e", 0.4858, 0.1703, 0.4403]], "relaxed_in": "r²SCAN", "starting_structure": "a measured one from the Crystallography Open Database"}, "values": {"refractive_index_at_long_wavelengths": 1.83, "electronic_permittivity": 3.35, "refractive_index_at_589_nm": 1.88, "refractive_index_at_589_nm_by_polarisation": {"at 28° from c": 1.85, "along b": 1.87, "at 31° from a": 1.91}, "birefringence_at_long_wavelengths": 0.048, "birefringence_at_589_nm": 0.058, "abbe_number": 24, "onset_of_direct_absorption_at_1_per_μm_eV": 4.69, "onset_above_band_gap_eV": 0.33, "onset_of_direct_absorption_at_10_per_μm_eV": 4.89, "direct_absorption_at_589_nm_per_μm": 0, "efficiency_of_an_ideal_solar_cell_0.5_μm_thick_by_direct_absorption_percent": 0.0}, "ground_state": {"method": "r²SCAN", "program": "dft", "energy_above_hull_meV_per_atom": 0, "magnetic_order": "none"}, "notes_on_the_results": {"notes": ["Every transition is moved up by 0.63 eV, which makes the least direct gap 4.65 eV, as in HSE06. The band gap in HSE06 is 4.35 eV, and without phonons nothing is absorbed between the two.", "The transition across r²SCAN's least direct gap, at a point near k = (0.5, 0.37, 0), is weak: its Kane energy 2|p|²/m is 0.06 eV, as a mean over polarisations. That is summed over the 2 transitions within about 0.03 eV of the lowest. The first transition at that point whose mean Kane energy is 1 eV or more lies 0.58 eV higher.", "Some polarisation reaches 1 per μm at 4.67 eV, and at 4.86 eV all of them do, a spread of 0.19 eV. The first polarisation lies at 30° from a and the last along b, 90° apart.", "Up to 12 eV, the mean ε₂, smoothed by 0.1 eV, has a peak of 4.6 at 5.7 eV.", "The onsets share the error of HSE06's gap. In our tests on crystals other than halides to which it gave 4 to 6 eV, HSE06 missed 14 measured band gaps by 0.4 eV on average, nearly always too narrow, and 28 edges of absorption by as much, either way.", "The remaining notes are on the crystal's structure and ground state.", "An estimate puts this formula's other structure higher. It rests on a stored DFT result in the DFT code's r²SCAN+rVV10, shifted by a fit to the scale of the DFT code's r²SCAN. Only the shift depends on a structure that a learned potential relaxed."]}, "run_times": {"this_property": ["HSE06 single point with band energies (52 atoms, 6 k-points, bands at 9 k-points): 94 s on 32 vCPUs (AMD EPYC).", "r²SCAN single point with independent-particle optics, 2 runs (52 atoms, 20 k-points): 39 s (1 k-point for the optics, 98 empty bands) and 23 min (179 empty bands, k·p interpolation between the k-points) on 16 vCPUs (AMD EPYC).", "Together these used 7.0 vCPU-hours."]}}